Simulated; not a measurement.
{"formula": "Ag3Zn", "space_group": "I4/mmm", "property": "orbital make-up of the electronic states", "method": {"name": "r²SCAN, with Löwdin's projections of the states", "program": "our DFT code", "known_error": "In our tests on 61 crystals, our DFT code and VASP agreed within 0.05 eV on a centre and 1 point on a share nine times in ten, but another choice of orbitals often changes a share by 10 to 60% of itself, and typically moves a centre by 0.1 eV, or by 0.3 for an early metal's d and 0.7 for a metal's p."}, "notes": ["Our DFT code projects the states on free atoms' orbitals, made orthogonal by Löwdin's method, and our own script averages over energy, so counts and shares are approximate.", "A shell's centre is the mean energy of the middle 80% of its filled states, over all its element's atoms, and its marks are the means around their 10% and 90% points. Its count includes its share of the bonds, so a formally empty shell has one too.", "In our tests against measurement (in arXiv:1505.05245 and arXiv:2007.11150), r²SCAN put the d states of Zn and Cd 1.6 to 3.2 eV too high.", "Energies are from the Fermi level, and states are counted down to −12 eV, or −17 for Zn 3d. A shell may have gaps between its marks, so its centre is a mean and needn't be a level. Weight in a distant band can pull a mark far out, and the centre too.", "Densities of states are of both spins, and are converged to about 5%, except beside narrow peaks and in dips. Those at the Fermi level are averaged over about 0.1 eV, so beside a steep edge they take in its tail."], "caution": "Some of these results are doubtful; see the notes after them.", "structure": {"cell": {"a": 4.029, "c": 8.117}, "sites": [["Ag", "2a", 0, 0, 0], ["Ag", "4d", 0, 0.5, 0.25], ["Zn", "2b", 0, 0, 0.5]], "relaxed_in": "r²SCAN", "starting_structure": "a calculated one from the Materials Project"}, "values": {"filled_shells": {"Ag 4d": {"electrons_per_atom": 9.9, "centre_eV": -5.04, "lower_mark_eV": -6.4, "upper_mark_eV": -3.7}, "Zn 3d": {"electrons_per_atom": 10.0, "centre_eV": -7.71, "lower_mark_eV": -7.8, "upper_mark_eV": -7.1}}, "states_at_the_fermi_level_per_eV_per_atom": 0.26, "mean_states_per_eV_per_atom_in_ranges_from_the_fermi_level": {"−1.5 to 0 eV": 0.26, "−0.3 to 0 eV": 0.27, "0 to 0.3 eV": 0.26, "0 to 1.5 eV": 0.26}, "shares_at_the_fermi_level_percent": {"Ag 4d": 11, "the rest": 88}, "states_at_the_fermi_level_per_eV_per_atom_of_its_element": {"Ag 4d": 0.04, "Zn 3d": 0.004}}, "ground_state": {"method": "r²SCAN", "program": "our DFT code", "energy_above_hull_meV_per_atom": 18, "magnetic_order": "none"}, "notes_on_the_results": {"notes": ["Within 1.5 eV of the Fermi level the density of states, per eV and atom and averaged over about 0.1 eV, is highest (0.28) at −0.80 eV. Within 1.5 eV of the Fermi level it is lowest (0.20) at the upper end of that range.", "The rest of the states lies in shells that aren't named, such as most elements' outer s, or in no orbital, as between the atoms. At the Fermi level it is so large that the named shells are a poor description. Most metals' empty p shells aren't projected on, so their neighbours' counts and shares take in part of that weight."]}, "run_times": {"this_property": ["Our DFT code, r²SCAN single point with density of states (4 atoms, 10×10×10 k-mesh, 18×18×18 k-mesh for the density of states): 41 s on 4 vCPUs (Intel Xeon)."]}}